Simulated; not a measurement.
{"property": "adsorption energy", "adsorbate": "SF6", "adsorbate_name": "sulfur hexafluoride", "adsorbate_formula": "F6S", "surface": "bare amorphous InGaZnO₄", "series": ["Adsorption of fluorinating gases on bare amorphous InGaZnO₄, changing the gas", "Adsorption of the compounds MF6 on bare amorphous InGaZnO₄, changing the central atom M"], "definition": "The energy of the slab with one adsorbate, less those of the relaxed clean slab and the free adsorbate, so that a negative one means binding. It has no zero-point, thermal or spin–orbit term.", "method": "Plane-wave PAW DFT, with a dipole correction and Gaussian smearing of 0.01 eV, extrapolated to none. r²SCAN+rVV10 relaxed the slabs at a cutoff of 570 eV with the Γ point. rev-vdW-DF2, RPBE-D3, HSE06-D3 and ωB97M-V are self-consistent single points on those structures, at 510 eV (570 for ωB97M-V). D3 is the dftd3 library's, with zero damping for RPBE and Becke–Johnson damping for HSE06. The free adsorbate is in a box, at Γ. The DFT code's cutoffs are the middle of a smooth edge, and its single points have its search for lower electronic states. The slab's runs have no spin, and that with the adsorbate was tested for a magnetic state.", "slab": "The slab was cut from a glass that the learned potential PET-MAD-S 1.6 quenched from the melt, and that r²SCAN+rVV10 relaxed to zero stress. Its lower part is held, and carries three split water molecules. That potential placed the water, and annealed the slab, and r²SCAN+rVV10 then chose among several forms. Its cell has 51 O, 12 Zn, 12 In, 12 Ga and 6 H, and one adsorbate on one side, which is 0.86 per nm².", "search": "The learned potential PET-MAD with D3 and another learned potential proposed poses from 240 starts and 48 further moves. DFT took a few steps in 10 trials, and went on to relax 4. The search was for the whole molecule, and didn't look for its reactions, whose products may lie much lower. Starts were put in contact, so a barrier may lie between the gas and a structure here.", "known_errors": "Against 25 measured energies of small molecules on bare MgO, TiO₂ and ZnO, r²SCAN+rVV10 passed our check. It missed them by 0.12 eV on average (20% of their mean), always binding too strongly, and changes between like cases by 0.08 eV (23%). The other methods' errors in the energies were 9% in rev-vdW-DF2, 17% in RPBE-D3, 24% in HSE06-D3 and 19% in ωB97M-V. None of those adsorbates had F or S, so this case counts as unchecked. In 76 adsorptions of molecules on silicon and, less often, its oxide and nitride, mostly weak ones, the mean differences from our values corrected to CCSD(T) were 8% (0.05 eV) for r²SCAN+rVV10, 10% for rev-vdW-DF2, 12% for ωB97M-V, 15% for RPBE-D3 and 17% for HSE06-D3. In 70 random cases, two searches that were at least as thorough as this one differed by over 0.05 eV in five (by up to 1.2 eV, or about 50%), and in a sixth only one of them found a minimum with the molecule whole. So a lower structure is missed in a few per cent or more. In 25 cases, 1.3 to 2 times the area moved the energy by 0.02 eV on average (1%), and 0.19 at most. In 27 cases on nine crystalline faces, a slab half as thick again moved it by 0.01 eV on average (1%) and 0.08 at most, but on rutile TiO₂(110) the thickness moved it by up to 0.3 eV (12%). ", "notes": ["This is one patch of 1.2 nm² of one glass, whose sites differ from each other and from other patches'."], "adsorption_energy_eV": {"r²SCAN+rVV10": -0.49, "rev-vdW-DF2": -0.28, "RPBE-D3": -0.27, "HSE06-D3": -0.39, "ωB97M-V": -0.44}, "agreement": "The 5 functionals agree on the sign. They span 0.22 eV, or 45% of r²SCAN+rVV10's value.", "in_r²SCAN+rVV10": {"geometry": {"about": "A bond here is a distance within 0.4 Å of the sum of two covalent radii, or 0.3 Å with H, and a partial one within about 0.7 Å.", "binding": "Its F is near enough to the surface's Zn for a long or partial bond.", "bonds_to_the_surface": {"adsorbate F (which had bonds to 1 S) to surface Zn (which had bonds to 3 O)": {"ang": [2.39], "bond_index_ICOBI": [0.04]}}, "height_of_its_lowest_F_over_the_outermost_O_ang": 0.22, "its_most_changed_bonds_free_and_adsorbed_ang": {"S–F": [[1.574, 1.61], [1.574, 1.556], [1.574, 1.559], [1.574, 1.56]]}, "largest_move_in_the_slab_but_for_H_ang": {"O": 0.05}, "shortest_distance_to_its_periodic_images_ang": 8.02}, "parts_of_the_energy_eV": {"straining_the_slab": 0.01, "straining_the_adsorbate": 0.04, "joining_the_two_in_those_shapes": -0.54}, "rVV10's_term_within_the_whole_eV": -0.26, "bader_charges_e": {"net_on_the_adsorbate's_atoms": -0.02, "at_its_closest_bonds_before_and_after": {"adsorbate F (which had bonds to 1 S)": [-0.69, -0.7], "surface Zn (which had bonds to 3 O)": [1.28, 1.3]}}, "dipole_of_the_free_adsorbate_debye": 0.0, "shift_of_the_vacuum_level_on_adsorption_eV": -0.48, "structure": {"about": "In Å, from the slab's nearest atom, with z along the outward normal.", "cell_ang": [[10.829, 0.0, 0.0], [0.318, 10.751, 0.0], [0.0, 0.0, 32.0]], "adsorbate": ["S 1.33 -0.23 3.34", "F 2.56 -0.04 4.29", "F 2.17 0.35 2.12", "F 0.82 1.20 3.67", "F 1.84 -1.68 2.96", "F 0.49 -0.83 4.50", "F 0.09 -0.44 2.35"], "nearest_atoms_of_the_slab": ["Zn 0.00 0.00 0.00", "Zn 2.32 -2.81 0.39", "Zn 3.38 -0.46 -0.45", "O 3.20 1.39 -0.47", "O 1.11 -4.03 1.03", "O 0.38 1.83 -0.08", "O -1.87 -0.24 -0.23", "O 1.35 -1.28 -0.59", "In 3.77 2.96 0.76", "O -1.92 -3.01 1.55", "O 2.30 3.72 1.90", "O 4.01 -2.13 0.22", "Ga -2.30 -1.99 0.08"]}}, "orbital_levels_from_the_vacuum_eV": {"about": "A thin slab's edges differ from a thick crystal's, and may be those of either face. An empty level within 1.2 eV of the vacuum is left out.", "r²SCAN+rVV10": {"clean_slab_over_the_whole_zone": {"highest_filled": -7.22, "lowest_empty": -5.28}, "free_adsorbate": {"highest_filled": -10.69, "lowest_empty": -2.46}, "with_the_adsorbate_on_the_mesh": {"highest_filled": -6.83, "lowest_empty": -4.8, "shares_of_those_on_the_adsorbate": [0.0, 0.01]}}, "HSE06": {"clean_slab_over_the_whole_zone": {"highest_filled": -8.01, "lowest_empty": -4.99}, "free_adsorbate": {"highest_filled": -12.01, "lowest_empty": -2.0}, "with_the_adsorbate_on_the_mesh": {"highest_filled": -7.62, "lowest_empty": -4.51, "shares_of_those_on_the_adsorbate": [0.0, 0.01]}}}, "runs_below": "They are those on the slab with its adsorbate, and any that ran out of memory. The references' had like inputs, and are left out with their warnings. The first steps were stopped after six on purpose, which the DFT code can call a failure.", "run_times": ["relaxations with a learned potential, and not DFT (100 atoms): 47 s on one shared H100.", "search for poses with the learned potential PET-MAD-S 1.6.0 and D3 (100 atoms): 1,100 s on 16 vCPUs (AMD EPYC).", "r²SCAN+rVV10 first steps from several poses in the DFT code, 3 runs (100 atoms): 301 to 637 s each on 8 vCPUs (AMD EPYC, Intel Xeon).", "r²SCAN+rVV10 relaxation, 4 runs (100 atoms): 54 to 258 s each on 8 vCPUs (AMD EPYC, Intel Xeon).", "r²SCAN+rVV10 single point (100 atoms): 329 s on 8 vCPUs (Intel Xeon).", "rev-vdW-DF2 and RPBE single points (100 atoms): 105 s on 8 vCPUs (Intel Xeon).", "HSE06 single point (100 atoms): 842 s on 8 vCPUs (Intel Xeon).", "run in the DFT code that needed more memory: 403 s on 8 vCPUs (AMD EPYC).", "ωB97M-V single point (100 atoms): 1,064 s on 16 vCPUs (Intel Xeon)."]}